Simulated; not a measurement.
{"formula": "YRu2IrB", "space_group": "P4/mmm", "property": "optical response and colour of a metal", "method": {"name": "r²SCAN", "program": "dft", "known_error": "In our tests on 21 metals, its reflectance near 633 nm missed the measured one by 4 percentage points in the median, but by 19 to 28 in copper, TiN and AuAl₂, and in an earlier test by 38 in VN."}, "notes": ["The spectrum is that of independent particles, without local fields or spin–orbit coupling. The free electrons' damping isn't calculated, but taken as 0.1 eV. The transitions between bands are smeared by 0.1 eV, and their lifetimes, which would smooth peaks and dips, are left out.", "A reflectance is a flat surface's at normal incidence, and the colour is that of its mirror reflection in daylight. They and ε are means over polarisations. The film is free-standing and has that mean ε, and the sunlight is AM1.5G. The sphere is far smaller than the wavelength, and a value for a range is a mean over photon energy. The dip is the lowest clear local minimum from 390 to 750 nm, and its place is only rough.", "The lowest plasmon is taken as the first energy at which ε₁ rises through zero with an ε₂ under 2, or under 5 if that zero is sharp. The strongest peak of energy loss can lie far higher. Over 8 eV ε₁ often grazes zero, so the plasmon can be many eV wide, and another zero could have counted. Its energy hasn't been tested against measurement."], "values": {"unscreened_plasma_energy_of_free_electrons_eV": 4.61, "least_unscreened_plasma_energy_over_polarisations_eV": 3.86, "polarisation_of_plasmon_and_onset": "across c", "lowest_plasmon_eV": 13.89, "interband_onset_eV": null, "reflectance_percent": {"450 nm": 52, "550 nm": 44, "633 nm": 39, "650 nm": 40}, "permittivity_at_633_nm": {"ε1": 8.8, "ε2": 12}, "dip_in_reflectance": {"wavelength_nm": 630, "reflectance_percent": 39}, "interband_ε2": {"0.5 eV": 24, "0.75 eV": 32, "1 eV": 23, "1.25 eV": 18, "1.5 eV": 16, "2 eV": 12, "3 eV": 27, "5 eV": 14}, "colour_CIELAB": {"L*": 72, "a*": 0, "b*": -9, "C*": 9}, "sunlight_absorbed_by_an_opaque_piece_percent": 49, "daylight_through_a_10_nm_film_percent": 28, "width_of_hyperbolic_range_eV": 0.0, "absorption_of_a_small_sphere_in_water_um2_per_um3": {"400 to 700 nm": 8.7, "700 to 1350 nm": 7.1}, "mean_interband_ε2_from_800_to_2500_nm": 23}, "structure": {"cell": {"a": 4.194, "c": 4.155}, "sites": [["Y", "1a", 0, 0, 0], ["Ru", "2e", 0, 0.5, 0.5], ["Ir", "1c", 0.5, 0.5, 0], ["B", "1d", 0.5, 0.5, 0.5]], "relaxed_in": "r²SCAN", "starting_structure": "a calculated one from the Alexandria database"}, "ground_state": {"method": "r²SCAN", "program": "dft", "energy_above_hull_meV_per_atom": 79, "magnetic_order": "none"}, "notes_on_the_results": {"notes": ["The free electrons' plasma energy is 4.61 eV (4.9 across c and 3.9 along c). The plasmon is given for light polarised across c, where the crystal conducts best. That polarisation's ε₁ first rises through zero at 1.30 eV, but with an ε₂ of 18 that is too damped to count as a plasmon. The lowest zero that is sharp, or has little loss, is the plasmon at 13.89 eV.", "Up to 8 eV, the mean ε₂ of the transitions between bands has local peaks of 32 at 0.8 eV, 28 at 2.9 eV and 14 at 4.4 eV. For light polarised across c, the ε₂ of the transitions between bands is already over 1 at 0.3 eV, the lowest energy that is looked at, so no onset is given. A clear window, in which it stays under 1 just above the plasmon, is looked for only where the plasmon lies under 5 eV.", "At 633 nm, depending on the polarisation, it reflects 38% across c and 42% along c, a contrast of 4 points.", "Between 0.5 and 5 eV, a small sphere of it in water absorbs with its most prominent peak at 3.87 eV, where its cross-section for each volume is 33 μm² per μm³ and ε is 0.32 + 11i for the polarisation that absorbs most. The sphere's plasmon needs ε₁ near −3.5 and a small ε₂.", "From 0.54 eV to 0.92 eV, ε₁ is negative for one polarisation and positive for another, and that is the widest of several such stretches. But to count as hyperbolic it has to be larger in size than ε₂ in both, and no such range is 0.05 eV wide. Within that stretch it comes nearest at 0.64 eV, where ε is −35 + 35i across c and 19 + 34i along c."]}, "run_times": {"this_property": ["r²SCAN single point with independent-particle optics (5 atoms, 864 k-points, 77 bands, k·p interpolation between the k-points): 76 s on 4 vCPUs (Intel Xeon)."]}}